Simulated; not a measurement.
{"formula": "CsAgPS3", "space_group": "C2/m", "property": "effective masses", "method": {"name": "r²SCAN+rVV10 without spin–orbit coupling or phonons, as the bare bands' conductivity masses, averaged over each edge's carriers at 300 K", "program": "The DFT code and BoltzTraP2 26.3.1", "known_error": "In our tests against HSE06 with spin–orbit coupling, r²SCAN's mean masses were 8% off for the electrons of 12 semiconductors and 13% off for the holes of nine, which were mostly too light."}, "notes": ["A carrier's mass is the harmonic mean over directions.", "The distance to the next band is the least at one k-point, among the states within 0.1 eV of the edge.", "Coordinates of k are in the reciprocal axes of the conventional cell.", "The remaining notes are on the crystal's structure and ground state.", "r²SCAN+rVV10 puts Cu's and Ag's filled d levels too high, so such a compound's gap is typically 0.6 to 1.1 eV too narrow, and can close."], "structure": {"cell": {"a": 12.477, "b": 7.081, "c": 7.942, "beta": 110.84}, "sites": [["Cs", "4i", 0.197, 0, 0.7226], ["Ag", "4g", 0, 0.2532, 0], ["P", "4i", 0.4792, 0, 0.3488], ["S", "4i", 0.3105, 0, 0.2185], ["S", "8j", 0.062, 0.2584, 0.317]], "relaxed_in": "r²SCAN+rVV10", "starting_structure": "a calculated one from the Open Quantum Materials Database"}, "values": {"electron_mass_mₑ": 0.47, "electron_masses_by_direction_mₑ": {"along b": 0.27, "at 5° from c": 0.41, "at 5° from the normal to the bc plane": 4.5}, "electron_density_of_states_mass_mₑ": 0.97, "effective_density_of_conduction_states_at_300_K_per_cm3": 2.4e+19, "conduction_bottom_at": "zone-boundary point k = (0, 0, 0.5)", "distance_to_the_next_conduction_band_eV": 0.69, "hole_mass_mₑ": 1.7, "hole_masses_by_direction_mₑ": {"along b": 0.92, "at 2° from [10−1]": 1.9, "at 25° from [101]": 8.8}, "hole_density_of_states_mass_mₑ": 2.3, "effective_density_of_valence_states_at_300_K_per_cm3": 8.7e+19, "valence_top_at": "zone-boundary point k = (0, 0, 0.5)", "distance_to_the_next_valence_band_eV": 0.09}, "ground_state": {"method": "r²SCAN+rVV10", "program": "dft", "energy_above_hull_meV_per_atom": 27, "magnetic_order": "none"}, "notes_on_the_results": {"notes": ["The remaining notes are on the crystal's structure and ground state.", "The crystal lies 27 meV per atom above another structure of this formula, one built by analogy with a form of CsCuPS₃, in space group P2_1/c."]}, "run_times": {"this_property": ["r²SCAN+rVV10 single point with band energies, 6 runs (12 atoms, 30 k-points): from 7 s (bands at 55 k-points) to 17 s (bands at 320 k-points) on 16 vCPUs (AMD EPYC), summing to 77 s.", "r²SCAN+rVV10 single point with band energies (12 atoms, 30 k-points, bands at 1 k-point): 9 s on 4 vCPUs (AMD EPYC).", "BoltzTraP2, band interpolation and Boltzmann transport (12 atoms, 5 bands, 729 irreducible k-points): 27 s on 4 vCPUs (Intel Xeon).", "Together these used 23 vCPU-minutes."]}}